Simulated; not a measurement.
{"film": "amorphous In–Zn oxide (In:Zn = 1:1)", "defect": "one N in place of an O", "series": "N atoms in place of O in amorphous In–Zn oxide (In:Zn = 1:1), from site to site", "method": "Plane-wave PAW DFT in our DFT code, at the one k-point (¼, ¼, ¼) and at the film's own fixed lattice. r²SCAN found the structures, with the middle of a smooth cutoff at 330 eV in the searches and then at 540 eV. HSE06, DD-PBE0 and HISS are single points at those structures, at 510 eV. DD-PBE0 has 1/ε∞ = 0.248 of exact exchange, by the film's calculated ε∞, and HISS is a double range-separated hybrid. An even number of electrons was relaxed without spin, and then tested for a lower magnetic state in r²SCAN, but not in the hybrids. \"HSE06, relaxed\" is no single point, but has each structure converged again in HSE06. At each charge DFT relaxed starting structures about the site. Where a first round of those gave a form of the wanted sort, with an even number of electrons, a learned potential proposed more. The lowest form of that sort was taken, which needn't be the lowest in the cell. Where hops were searched, it then settled, step by step, into any lower minimum that it reaches with its charge kept, either over less than 0.2 eV or, if that minimum is no hop away, by a way no higher than its lowest hop. The film wasn't annealed about it. At −1 it's the ion N³⁻ at the chosen O's site, or within 2.5 Å of it. At 0 that N has one hole, and at +1 it's bonded to a neighbouring O, wherever the two then lie. A lone N with two holes, or one that is bonded to several O, wasn't searched. A single hole counts as trapped if two atoms have at least 0.45 of its spin in r²SCAN, by Hirshfeld's moments. r²SCAN tends to spread a hole, and to distort the film too little about it. It may find none where a hybrid would, and the hybrids' single points may bind one too weakly. That, or a missed form, would make the correlation energy U too low. A formation energy has the Fermi level at the same method's conduction edge, counts N from ½N₂ and O from ½O₂ at rest, and has Kumagai and Oba's correction for a charge's images. A level (q/q′) is the Fermi level at which those charges' lowest forms tie. Unless they say otherwise, levels are counted from the same method's conduction edge in the perfect cell, with its atoms at rest, so a positive one is in the band. The valence edge is that cell's highest filled level, and a level under it means that the holes would rather be in the band. Two charges' forms may lie at different places, and what is calculated from both then includes the energy of that move. The edges are from a 2×2×2 mesh through Γ. Electrons that spread over more than a quarter of the atoms are the band's, and give no value. Atoms' charges and spins, lengths and harmonic wavenumbers are r²SCAN's, the last with all but the defect's own atoms held. A free energy adds the ideal gases, those atoms' modes and an O₂'s spin states, less the chosen O's three modes for each O of the film that those atoms include or replace, and no other change in the film's vibrations or edges. To see whether the glass itself had relaxed, each of r²SCAN's forms was undone and relaxed, which can miss a gain. A form one hop away wasn't, and may include one. It's the end of a hop that was recorded, and others may end lower. In, Ga and Zn count as bonded to O, F or N within 2.65, 2.35 and 2.5 Å, and to Cl within 0.35 more. Two anions are bonded within 2.1 Å, or 2.3 with Cl. A metal's count of O leaves out an added O₂. Its bond to O is broken or made if it passes that length by 0.15 Å on both sides. Coordinates are in Å from the middle of the defect's anions, or from the O that has most of a lone hole, as are a form's distances to the chosen site and to other forms. The film's change leaves out any atom that is added or taken out, with its bonds.", "film's_making": "The film is modelled by 7 cubic, periodic and stoichiometric cells of 162 atoms, with no surface and no hydrogen of their own. A learned potential cooled each from a melt, at 10 K/ps from 1,900 to 700 K, at no pressure. 5 more of this film's cells were dropped for beginning to crystallise. r²SCAN relaxed the cells to zero pressure, though a cube keeps a shear stress of about 1 GPa, and aged them: it put a vacancy (neutral, and +2) or a proton at each O, or a hydride beside each metal atom, relaxed, undid that and relaxed again, and kept any form that was over 0.04 eV lower with no O–O or metal–metal bond. A wider search can still find lower ones. A sputtered or ALD film isn't made so, and its structure may differ.", "known_errors": "At 30 sites of ten such defects in three compositions, r²SCAN's search was repeated with up to twice the starts and other random shakes. Of their 55 forms, 51 kept their energy within 0.05 eV. The other four differed by 0.3 to 0.5 eV (20 to 35% of r²SCAN's mean gap), two each way, so a search can miss a lower form. In cells four times as large, relaxed again in r²SCAN at the lower cutoff and with no new search, 55 formation energies moved by 0.13 eV, and 39 levels by 0.12 (root mean squares; both about 9% of that gap). Those of charged added O, of two holes and of two trapped electrons moved by up to 0.5. At the same structures, 16 r²SCAN levels differed in VASP by 0.04 eV, and 47 formation energies by 0.08 (root mean squares; 3 and 6% of that gap). From each method's conduction edge, 27 two-electron levels of added O, and of N, F or Cl in an O's place, lay on average 0.60 eV higher in r²SCAN than in the RPA with G₀W₀'s edge, and 0.42 higher in HSE06 (20 and 14% of G₀W₀'s gap). DD-PBE0's and HISS's differed from the RPA's by 2 and 4% of it (root mean squares).", "lab_check": "No energy or level of this defect in an amorphous film was compared with a measurement, so those and their trends with composition are unchecked. In crystals, the enthalpies of making Zn₃N₂, GaN and InN from their metals' oxides and N₂, with O₂ given off, were compared with measured ones, at 298 K and with r²SCAN's harmonic modes. HSE06's were 8% too low (0.39 eV for each N; a root mean square), which misses our bar of 0.2 eV, DD-PBE0's 8%, r²SCAN's 6% and HISS's 3%. HSE06's changes between metals were off by 22% of the measured changes, within our bar of 50%. In crystalline ZnO, the (0/−1) level's depth under the conduction edge was compared with a measured optical threshold. HSE06's was 45% too shallow (0.95 eV), which misses our bar of 0.3 eV, r²SCAN's 72%, DD-PBE0's 30% and HISS's 27%, though a threshold can overstate a level's depth. There HSE06 puts most of the neutral form's hole on N, as is observed. The level's change between oxides is unchecked. HSE06's gap of amorphous InGaZnO₄ is 21% under measured ones, and DD-PBE0's and HISS's are 8 to 9% over.", "cell": {"atoms": "In36 Zn36 O90", "side_Å": 12.77, "film's_density_g/cm³": 6.32}, "site": "cell 2, site 93 (InZn3), an O that was chosen at random, apart from its cell's others", "that_O_in_the_perfect_film": {"its_metals_(and_how_many_O_each_has)": "Zn at 1.93 Å (4 O), Zn at 1.95 Å (4 O), In at 2.05 Å (5 O), Zn at 2.18 Å (5 O)", "Bader_charge_e": -1.27, "electron's_potential_energy_over_the_mean_at_O_eV": -0.06, "atoms_within_3.5_Å_of_it_xyz": "O 0.00 0.00 0.00; Zn 0.93 1.68 0.18; Zn -1.45 0.18 -1.30; In 1.32 -1.54 -0.32; Zn -1.42 -1.11 1.22; O -1.91 -1.69 -0.86; O 0.18 -2.35 1.63; O -0.69 2.74 0.86; O -2.82 0.39 0.94; O 2.27 1.70 -1.39; Zn 1.26 0.78 -2.85; O 2.90 -1.17 0.89; O -0.65 0.53 -3.15; O 2.08 1.82 1.75; O 1.93 -1.07 -2.44; Zn -1.96 1.73 2.11; O -2.61 1.69 -1.57"}, "cell's_gap_eV": {"r²SCAN": 0.89, "HSE06": 2.0, "DD-PBE0": 2.66, "HISS": 2.88, "HSE06, relaxed": 2.04}, "calculated_static_permittivity_in_the_correction": 14.6, "charges": [{"charge": "+1", "starting_structures": "33", "it_is": "N bonded to an O", "bonds": ["O–N at 1.516 Å"], "its_anions": [{"atom": "O", "its_metals_(and_how_many_O_each_has)": "Zn at 1.97 Å (4 O), In at 2.26 Å (6 O), Zn at 2.48 Å (4 O)", "Bader_charge_e": -0.87}, {"atom": "N", "its_metals_(and_how_many_O_each_has)": "Zn at 1.89 Å (4 O), Zn at 1.99 Å (3 O), In at 2.12 Å (4 O)", "Bader_charge_e": -0.87}], "from_the_chosen_site_Å": 1.85, "film's_change": {"furthest_move": "O by 0.69 Å", "move_over_0.5_Å": "2 O and 1 Zn", "bonds_broken": "1 In–O", "bonds_made": "1 Zn–O"}, "atoms_within_3.5_Å_xyz": "O 0.54 0.36 -0.40; N -0.54 -0.36 0.40; Zn -0.56 0.98 1.73; Zn 0.04 -0.37 -2.17; Zn -2.34 -0.61 -0.39; In 0.12 -2.33 0.77; O 0.78 -2.08 -1.55; In 0.50 2.51 -1.09; O -1.89 -0.37 -2.36; O 0.52 2.92 1.01; O -1.63 2.41 -1.21; O 0.92 0.89 2.96; O 0.53 1.37 -3.06", "its_own_atoms'_wavenumbers_cm⁻¹": [754, 662, 543, 445, 342, 245], "highest_filled_Kohn–Sham_level,_where_it's_over_the_valence_edge_and_lies_at_the_defect,_from_the_conduction_edge_eV": {"r²SCAN": -0.45, "HSE06": -1.43, "DD-PBE0": -2.1, "HISS": -2.28, "HSE06, relaxed": -1.38}, "formation_energy_eV": {"r²SCAN": 5.11, "HSE06": 5.14, "DD-PBE0": 5.45, "HISS": 5.58, "HSE06, relaxed": 5.18}, "of_which_the_images'_correction_in_r²SCAN_eV": 0.07, "to_add_for_a_free_energy_eV": {"against": "1 bar of N₂ and 0.2 bar of O₂"}}, {"charge": "0", "starting_structures": "8, of which 1 shared their charge with a band, or had no bond to hold it", "its_anions": [{"atom": "N", "its_metals_(and_how_many_O_each_has)": "Zn at 1.96 Å (4 O), Zn at 1.98 Å (3 O), Zn at 2.05 Å (3 O), In at 2.09 Å (4 O)", "Bader_charge_e": -1.21, "spin": 0.55}], "atoms_with_at_least_0.1_of_the_hole's_spin": [{"atom": "N", "its_metals_(and_how_many_O_each_has)": "Zn at 1.96 Å (4 O), Zn at 1.98 Å (3 O), Zn at 2.05 Å (3 O), In at 2.09 Å (4 O)", "Bader_charge_e": -1.21, "spin": 0.55, "is_the_defect's_own_atom": true}, {"atom": "O", "its_metals_(and_how_many_O_each_has)": "Zn at 1.92 Å (4 O), In at 2.10 Å (6 O), In at 2.13 Å (6 O)", "Bader_charge_e": -1.24, "spin": 0.12, "from_the_first_Å": 2.68, "is_the_defect's_own_atom": false}], "from_the_chosen_site_Å": 0.27, "film's_change": {"furthest_move": "Zn by 0.69 Å", "move_over_0.5_Å": "1 Zn", "bonds_broken": "1 Zn–O", "bonds_made": "1 Zn–O"}, "atoms_within_3.5_Å_xyz": "N 0.00 0.00 0.00; Zn -1.49 0.35 -1.23; Zn 0.95 1.73 -0.12; Zn -1.00 -0.84 1.58; In 1.41 -1.45 -0.53; O -1.77 -1.54 -1.29; O 0.43 -2.36 1.56; O -2.80 0.61 0.62; O -0.62 2.85 0.61; O 2.12 1.85 1.45; O -0.75 0.73 3.02; Zn -1.89 1.85 1.84; O 3.08 -1.07 0.56; O 2.33 1.76 -1.64; O -0.58 0.62 -3.28; Zn 1.33 0.84 -3.10", "formation_energy_eV": {"r²SCAN": 4.63, "HSE06": 4.83, "DD-PBE0": 4.84, "HISS": 5.03, "HSE06, relaxed": 4.82}}, {"charge": "−1", "starting_structures": "25", "it_is": "a nitride ion", "its_anions": [{"atom": "N", "its_metals_(and_how_many_O_each_has)": "Zn at 1.91 Å (3 O), Zn at 1.91 Å (3 O), Zn at 2.01 Å (3 O), In at 2.05 Å (4 O)", "Bader_charge_e": -1.48}], "from_the_chosen_site_Å": 0.27, "film's_change": {"furthest_move": "Zn by 0.75 Å", "move_over_0.5_Å": "2 Zn", "bonds_broken": "2 Zn–O", "bonds_made": "1 In–O and 1 Zn–O"}, "atoms_within_3.5_Å_xyz": "N 0.00 0.00 0.00; Zn -1.58 0.24 -1.04; Zn 0.97 1.65 0.00; Zn -0.89 -0.82 1.60; In 1.39 -1.39 -0.56; O -2.05 -1.71 -1.11; O 0.49 -2.39 1.59; O -0.62 2.87 0.66; O -2.87 0.65 0.67; O -0.72 0.78 3.04; Zn -1.88 1.86 1.87; O 2.20 1.94 1.50; O 3.10 -1.01 0.52; O 2.34 1.78 -1.61; Zn 1.31 0.86 -3.06", "its_own_atoms'_wavenumbers_cm⁻¹": [671, 612, 463], "highest_filled_Kohn–Sham_level,_where_it's_over_the_valence_edge_and_lies_at_the_defect,_from_the_conduction_edge_eV": {"r²SCAN": -0.22, "HSE06": -1.12, "DD-PBE0": -1.78, "HISS": -1.84, "HSE06, relaxed": -1.23}, "formation_energy_eV": {"r²SCAN": 4.51, "HSE06": 4.35, "DD-PBE0": 4.07, "HISS": 4.25, "HSE06, relaxed": 4.31}, "of_which_the_images'_correction_in_r²SCAN_eV": 0.11, "to_add_for_a_free_energy_eV": {"against": "1 bar of N₂ and 0.2 bar of O₂", "100 °C": -0.05}}], "between_the_charges'_forms_in_r²SCAN_Å": {"+1 and 0": 2.1, "+1 and −1": 2.1, "0 and −1": 0.0}, "levels_from_the_conduction_edge_eV": {"(+1/−1)": {"r²SCAN": -0.3, "HSE06": -0.39, "DD-PBE0": -0.69, "HISS": -0.67, "HSE06, relaxed": -0.44}, "(+1/0)": {"r²SCAN": -0.48, "HSE06": -0.32, "DD-PBE0": -0.62, "HISS": -0.55, "HSE06, relaxed": -0.36}, "(0/−1)": {"r²SCAN": -0.12, "HSE06": -0.47, "DD-PBE0": -0.77, "HISS": -0.79, "HSE06, relaxed": -0.51}}, "those_levels_over_the_valence_edge_eV": {"(+1/−1)": {"r²SCAN": 0.59, "HSE06": 1.6, "DD-PBE0": 1.97, "HISS": 2.22, "HSE06, relaxed": 1.61}, "(+1/0)": {"r²SCAN": 0.41, "HSE06": 1.68, "DD-PBE0": 2.05, "HISS": 2.34, "HSE06, relaxed": 1.68}, "(0/−1)": {"r²SCAN": 0.77, "HSE06": 1.53, "DD-PBE0": 1.9, "HISS": 2.1, "HSE06, relaxed": 1.54}}, "correlation_energy_U,_the_second_electron's_level_less_the_first's_eV": {"r²SCAN": 0.36, "HSE06": -0.15, "DD-PBE0": -0.15, "HISS": -0.24, "HSE06, relaxed": -0.14}, "stablest_of_these_charges_at_the_conduction_edge,_before_any_hop": {"r²SCAN": "−1", "HSE06": "−1", "DD-PBE0": "−1", "HISS": "−1", "HSE06, relaxed": "−1"}, "those_methods_agree_on_it": true, "formation_energy_of_this_site's_bare_vacancy,_before_any_settling_elsewhere,_by_charge_eV": {"+2": {"r²SCAN": 2.35, "HSE06": 2.45, "DD-PBE0": 3.06, "HISS": 3.44, "HSE06, relaxed": 2.53}, "0": {"r²SCAN": 3.1, "HSE06": 2.88, "DD-PBE0": 2.89, "HISS": 3.3, "HSE06, relaxed": 2.88}}, "energy_of_filling_it_from_½N₂,_with_electrons_at_the_conduction_edge_eV": {"from charge 0 to −1": {"r²SCAN": 1.4, "HSE06": 1.47, "DD-PBE0": 1.18, "HISS": 0.94, "HSE06, relaxed": 1.43}, "from charge +2 to −1": {"r²SCAN": 2.15, "HSE06": 1.9, "DD-PBE0": 1.01, "HISS": 0.8, "HSE06, relaxed": 1.78}}, "notes": ["At charge −1, in r²SCAN, the highest filled level lies over the conduction edge or within 0.3 eV of it, so in a larger cell the band may take its electrons."], "note_on_the_runs": "A run of rough relaxations has up to four, with the time of all and the steps of the longest.", "run_times": ["rough r²SCAN relaxations of a search, in our DFT code, 33 runs (162 atoms): 73 to 1,707 s each on 4 vCPUs (AMD EPYC, Intel Xeon).", "relaxations with a learned potential, and not DFT, 2 runs (162 atoms): 6 to 7 s each on one shared H100.", "r²SCAN relaxation and single point, in our DFT code, 6 runs (162 atoms): 185 to 491 s each on 8 vCPUs (AMD EPYC, AMD EPYC 9755, Intel Xeon).", "single points in HSE06, DD-PBE0, HISS, with the search for lower states, in our DFT code, 3 runs (162 atoms): 53 to 110 s each on one H100.", "HSE06 relaxation and single point, in our DFT code, 3 runs (162 atoms): 23 to 45 s each on one H100.", "r²SCAN force constants by finite differences, in our DFT code, 3 runs (162 atoms): 233 to 624 s each on 8 vCPUs (AMD EPYC, AMD EPYC 9755).", "the molecule N₂ in each method, with its modes, in our DFT code (2 atoms): 198 s on 8 vCPUs (Intel Xeon).", "the molecule O₂ in each method, in our DFT code (2 atoms): 44 s on one H200.", "rough r²SCAN relaxations of a search, in our DFT code (162 atoms): 50 s on 8 vCPUs (AMD EPYC).", "single points in HSE06, DD-PBE0, HISS, with the search for lower states, in our DFT code (162 atoms): 70 s on one H200.", "HSE06 relaxation and single point, in our DFT code (162 atoms): 29 s on one H200.", "single points in r²SCAN, HSE06, DD-PBE0, HISS, with the search for lower states, in our DFT code (162 atoms): 122 s on one H200.", "single points in HSE06, with the search for lower states, in our DFT code (162 atoms): 38 s on one H200."]}